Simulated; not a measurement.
{"formula": "Ba2LaGaSe5", "space_group": "P-1", "property": "band gap", "method": {"name": "HSE06, without phonons or spin–orbit coupling, but for the values that name the coupling", "program": "dft", "known_error": "In our tests on 150 semiconductors to which it gave 1 to 4 eV, HSE06 missed the measured gap by 0.3 eV on average, and was up to about 1 eV too narrow in ionic ones."}, "notes": ["HSE06's band edges were sought on its k-mesh, at points where the ground state's bands lie at or near their edges, and where its own levels pointed to a narrower gap. So a place that symmetry doesn't fix is usually taken from those bands, and is only rough.", "In our tests on 16 gaps under 4 eV, HSE06 with the coupling was 0.2 eV narrower than measured on average, and it can be 1 eV narrower in an ionic crystal.", "Coordinates of k are in the reciprocal axes of the conventional cell."], "caution": "The crystal's structure or ground state is in some doubt; see the notes after the results.", "values": {"band_gap_eV": 2.53, "gap_type": "indirect", "valence_top_at": "Γ", "conduction_bottom_at": "zone-boundary point k = (0.5, 0, −0.5)", "least_direct_gap_eV": 2.81, "least_direct_gap_at": "near k = (−0.5, 0.03, 0.38)", "band_gap_with_spin_orbit_eV": 2.45}, "structure": {"cell": {"a": 7.316, "b": 8.922, "c": 9.604, "alpha": 103.99, "beta": 102.88, "gamma": 107.94}, "sites": [["Ba", "2i", 0.1353, 0.4789, 0.2997], ["Ba", "2i", 0.1652, 0.9931, 0.298], ["La", "2i", 0.4962, 0.2338, 0.9959], ["Ga", "2i", 0.3006, 0.3687, 0.6837], ["Se", "2i", 0.0154, 0.7641, 0.51], ["Se", "2i", 0.1899, 0.9046, 0.9431], ["Se", "2i", 0.1958, 0.4018, 0.9154], ["Se", "2i", 0.479, 0.6437, 0.6794], ["Se", "2i", 0.488, 0.1878, 0.6737]], "relaxed_in": "r²SCAN+rVV10", "starting_structure": "a guess, made by putting other elements into another crystal's structure, and relaxing or resizing it with learned potentials"}, "ground_state": {"method": "r²SCAN+rVV10", "program": "dft", "energy_above_hull_meV_per_atom": 8, "band_gap_eV": 2.13, "magnetic_order": "none"}, "notes_on_the_results": {"notes": ["The gap with spin–orbit coupling is HSE06's, less the 0.08 eV that the coupling takes from the gap in r²SCAN on this structure.", "The remaining notes are on the crystal's structure and ground state.", "The crystal lies 8 meV per atom above another structure of this formula, one from OQMD in space group Pnma."]}, "run_times": {"this_property": ["HSE06 single point with band energies (18 atoms, 24 k-points, bands at 5 k-points): 55 s on 32 vCPUs (AMD EPYC).", "r²SCAN single point (18 atoms, 24 k-points): 23 s on 4 vCPUs (AMD EPYC).", "r²SCAN single point (18 atoms, 80 k-points): 21 s on 16 vCPUs (AMD EPYC).", "r²SCAN single point with band energies, 3 runs (18 atoms, 24 k-points): from 10 s (bands at 15 k-points) to 41 s (bands at 107 k-points) on 16 vCPUs (AMD EPYC), summing to 69 s.", "r²SCAN+SOC single point with band energies (18 atoms, 24 k-points, with a search for the band edges over many further k-points): 56 s on 16 vCPUs (AMD EPYC).", "Together these used 70 vCPU-minutes.", "Of these, the runs added for a study of the band edges with spin–orbit coupling (methods run: r²SCAN, r²SCAN+SOC) used 40 vCPU-minutes.", "A calculation may also rest on runs that weren't added for it."]}}